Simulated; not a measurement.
{"formula": "HgCdS2", "space_group": "Pna2_1", "property": "point defect", "of": {"defect": "In on Cd's site"}, "method": {"name": "DD-RSH-CAM supercell at one k-point, with the atoms held where r²SCAN+rVV10 left them after a search in PBEsol, and corrected for its size", "program": "VASP 6.6.1, with our DFT code for the band gap and the permittivities, and pydefect 0.10.1 for the correction", "known_error": "Seventeen donors' levels were 0.19 eV from measured ones on average, but the six deeper than 0.1 eV were 0.4 off and the worst 1.7."}, "notes": ["Charges from +1 to −1 were calculated, in a supercell of 48 atoms whose images lie 9.9 Å apart. There, at one mean-value k-point, away from Γ, VASP relaxed eleven defect structures with PBEsol, and then, with r²SCAN+rVV10, the best at each charge that the defect held. A relaxation stops, often at its first step in the second functional, once it is predicted to gain under 4 meV more in the first or 8 meV in the second, and that gain is counted. One that runs out of steps may have up to 50 meV left. The size correction (after Kumagai and Oba) uses a static permittivity of 12.5 to 13.8 by axis.", "Only the nearest neighbours are listed, so longer bonds may be left out.", "A shallow level's depth isn't the hybrid's own, since the model takes its mass and permittivity from the study in r²SCAN.", "The remaining notes are on the crystal's structure and ground state.", "Without spin–orbit coupling, a narrow gap in r²SCAN+rVV10 of a compound of Sb, Te, Hg or Tl can be too wide as well as too narrow."], "values": {"host_band_gap_eV": 1.69, "stable_charges": [1, 0], "transition_levels": [{"charges": "+1/0", "above_valence_band_eV": 1.69, "below_conduction_band_eV": 0.0, "kind": "shallow donor"}]}, "structure": {"cell": {"a": 7.2, "b": 8.304, "c": 6.777}, "sites": [["Hg", "4a", 0.0834, 0.1245, 0], ["Cd", "4a", 0.0838, 0.6245, 0.0002], ["S", "4a", 0.0821, 0.6237, 0.6261], ["S", "4a", 0.0844, 0.1269, 0.6224]], "relaxed_in": "r²SCAN+rVV10", "starting_structure": "a calculated one from the Alexandria database"}, "ground_state": {"method": "r²SCAN+rVV10", "program": "our DFT code", "energy_above_hull_meV_per_atom": 25, "magnetic_order": "none"}, "notes_on_the_results": {"notes": ["VASP then ran DD-RSH-CAM on two of the defect's structures and on the perfect cell, with the atoms held. Those are the states that were stable in r²SCAN or might become so, and the hybrid hasn't tested any other charge. The valence-band top is the perfect cell's highest level, moved by r²SCAN's step from its k-point to the true top, and the gap of 1.7 eV is DD-RSH-CAM's by our DFT code. These values leave out spin–orbit coupling, which narrows the ground state's gap by 0.03 eV. DD-RSH-CAM's share of exact exchange falls from 100% at short range to 14% at long range, which is the inverse of the crystal's electronic permittivity, and is half way between at 0.4 Å.", "As the Fermi level rises through the gap, the defect's charge goes from +1 to 0. (+1/0) is shallow: no deeper state of its electron was found, and a hydrogen-like model with a calculated band mass of 0.11 free-electron masses binds it by under 0.01 eV. No negative state was found to be stable in the gap.", "Counting from the valence-band top, the study from r²SCAN+rVV10's energies, in HSE06's gap of 1.3 eV, has (+1/0) shallow, under 0.01 eV from the conduction-band bottom by a hydrogen-like model.", "At a charge of +1, it has 4 S at 2.46 Å, where Cd had 4 S at 2.53 Å.", "At a charge of −1 the extra electrons spread widely from each of the search's usual starting structures that settled in PBEsol, whose conduction band lies too low. So four distorted starting structures were relaxed again at a k-point where that band lies 0.55 eV higher. The lowest structure that kept those electrons localised was relaxed in r²SCAN+rVV10 at the usual k-point, and kept them there too."]}, "run_times": {"this_property": ["Our DFT code, r²SCAN DFPT permittivity and Born charges with their ground state (16 atoms, 96 k-points, further k-points of its own for the field's response): 2.8 min on 16 vCPUs (AMD EPYC).", "Our DFT code, RPA@r²SCAN dielectric matrix at one q-point with its ground state (16 atoms, 2 k-points, 1,690 empty bands, 150 eV screening cutoff): 1.8 min on 16 vCPUs (Intel Xeon).", "Our DFT code, DD-RSH-CAM single point (16 atoms, 54 k-points): 2.3 min on 32 vCPUs (Intel Xeon).", "Our DFT code, r²SCAN single point, 2 runs (16 atoms): 27 s (36 k-points) and 38 s (96 k-points) on 4 vCPUs (AMD EPYC).", "Our DFT code, r²SCAN single point with band energies (16 atoms, 72 k-points, bands at 93 k-points): 34 s on 16 vCPUs (AMD EPYC).", "Our DFT code, r²SCAN single point with band energies (16 atoms, 72 k-points, bands at 4 k-points): 43 s on 4 vCPUs (AMD EPYC).", "Our DFT code, HSE06 single point (16 atoms, 54 k-points): 2.0 min on 32 vCPUs (AMD EPYC).", "Our DFT code, r²SCAN single point with band energies (16 atoms, 54 k-points, bands at 4 k-points): 18 s on 4 vCPUs (AMD EPYC).", "Our DFT code, r²SCAN DFPT Γ-point phonons, permittivity and Born charges with their ground state (16 atoms, 96 k-points, further k-points of its own for the field's response): 5.4 min on 16 vCPUs (AMD EPYC).", "pydefect, finite-size charge corrections, 12 runs: 2 to 3 s each on 4 vCPUs, summing to 26 s.", "Its runs, timed or not, include those on the perfect crystal, and the semilocal search for the defect's structures."]}}